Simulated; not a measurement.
{"formula": "NaPuVBr6", "space_group": "P-31c", "property": "electric field gradients and quadrupole couplings", "method": {"name": "r²SCAN+U (U = 1 eV on Pu and 1 eV on V)", "program": "dft", "known_error": "In our tests on 74 crystals, none a known magnet or with a U, 83 quadrupole couplings lay typically 10% from the measured ones, but small ones can be far off, and in four salts with nearly degenerate d orbitals Fe's Mössbauer splittings were mostly 1.6 to 3 times too large."}, "notes": ["The gradients are for atoms at rest. Vzz is the tensor's principal value of largest size. A coupling is the size of eQVzz/h, for the isotope's tabulated quadrupole moment Q (Stone, IAEA, INDC(NDS)-0833, 2021).", "Spin–orbit coupling is left out, which can move the gradients at and beside Pu. In our tests it moved some heavy elements' by next to nothing, and Bi's in Bi₂Se₃ by over half.", "The remaining notes are on the crystal's structure and ground state.", "In our tests on five chlorides and bromides, the gap in r²SCAN with a U was up to 1.5 eV too narrow.", "r²SCAN+U can choose the wrong magnetic order, or give one to a crystal that really has none."], "caution": "The crystal's structure or ground state is in some doubt; see the notes after the results.", "values": {"sites": {"Na": {"Vzz_1e21_V_per_m2": -0.087, "asymmetry": 0.39, "isotope": "23Na", "quadrupole_coupling_size_MHz": 0.218, "highest_NQR_line_MHz": 0.112}, "Pu": {"Vzz_1e21_V_per_m2": null}, "V": {"Vzz_1e21_V_per_m2": -0.28, "asymmetry": 0.46, "isotope": "51V", "quadrupole_coupling_size_MHz": 0.349, "highest_NQR_line_MHz": 0.073}, "Br": {"Vzz_1e21_V_per_m2": -14.0, "asymmetry": 0.4, "Vzz_axis": "at 87° to its shortest bond (to V)", "isotope": "79Br", "quadrupole_coupling_size_MHz": 104, "highest_NQR_line_MHz": 53.6}}}, "structure": {"cell": {"a": 7.063, "c": 13.06}, "sites": [["Na", "2b", 0, 0, 0], ["Pu", "2c", "1/3", "2/3", 0.25], ["V", "2d", "2/3", "1/3", 0.25], ["Br", "12i", 0.0241, 0.3628, 0.6303]], "relaxed_in": "r²SCAN+U (U = 1 eV on Pu and 1 eV on V)", "starting_structure": "a calculated one from the Alexandria database"}, "ground_state": {"method": "r²SCAN+U", "program": "dft", "energy_above_hull_meV_per_atom": 17, "magnetic_order": "antiferromagnetic"}, "notes_on_the_results": {"notes": ["In 10²¹ V/m², Vzz comes out as +12.1 (asymmetry 0.10) at Pu. That isn't given as a value, since the f shell may be partly filled, and this calculation can't be relied on for which of its orbitals are filled.", "By Löwdin's projections, Br's p orbital along the axis of Vzz holds 1.89 electrons, and the two across it 1.78 each on average. These counts move charge from anions to cations, so they compare only between sites with like neighbours, and to about 0.03 electron. In our tests an imbalance of under 0.2 electron followed the gradient poorly.", "The gradients are those of the magnetic state, whose order, uneven filling of the orbitals or slight distortion can give a site a gradient or an asymmetry that the structure's symmetry forbids. Where it makes a site's atoms differ, the largest is given. Vzz runs from −14.0 to −13.0 at Br. An NQR line leaves out the hyperfine field of that order, which would split it.", "The remaining notes are on the crystal's structure and ground state.", "The ground state's moments on plutonium are the spins alone, without the orbital moments that spin–orbit coupling brings. The real moments on plutonium, and their order, may be quite different, or they may vanish.", "An order of the f orbitals strains the crystal by up to 0.3%, which is averaged out in the structure that is given.", "The electrons with a U may settle in several states, and this is the lowest that a search found in this cell.", "The ground state's band edges weren't searched for again with spin–orbit coupling, so its gap with that may be too wide."]}, "run_times": {"this_property": ["r²SCAN+U single point with electric field gradients (36 atoms, 48 k-points, spin-polarised): 3.4 min on 16 vCPUs (Intel Xeon).", "r²SCAN+U single point (36 atoms, 48 k-points, spin-polarised): 4.2 min on 16 vCPUs (Intel Xeon).", "Together these used 2.0 vCPU-hours."]}}